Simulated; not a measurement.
{"defect": "Cu in place of Ga", "place": "0.5 Å into the amorphous InGaZnO₄ from interface 2, amorphous InGaZnO₄ over amorphous Al₂O₃", "stack": "amorphous Al₂O₃ on amorphous InGaZnO₄", "series": ["an impurity on one Ga site of amorphous InGaZnO₄ (at atom Ga9) in a stack of amorphous Al₂O₃ on amorphous InGaZnO₄, by its element"], "model": "The clean cell has 270 atoms and is 11.0 × 11.0 Å in the plane. It repeats 14 Å of amorphous InGaZnO₄ and 11 Å of amorphous Al₂O₃, with no vacuum. The periodic stack has 14 Å of amorphous InGaZnO₄ and 11 Å of amorphous Al₂O₃, with two abrupt interfaces and no hydrogen. Both glasses were melted and quenched together, with walls to keep their cations from mixing, on the learned potential NEP89, and then annealed on the learned potential PET-MAD, while a restraint kept the layers from polarising along the normal. This one was chosen from 8 that r²SCAN relaxed, by their energies, gaps, built-in fields and odd coordinations. r²SCAN aged it by keeping whichever of 630 local disturbances lowered it, and relaxed its atoms and its period at a fixed area. The disorder of so small a cell leaves a built-in field of about 0.4 V/nm in the amorphous InGaZnO₄, in r²SCAN. It is one model of many possible local structures.", "method": "Plane-wave PAW DFT in our DFT code, with waves that fade out about a cutoff of 510 eV and end at 561, the one k-point (¼, ¼, ¼) and 0.01 eV of Gaussian smearing. The meta-GGA r²SCAN and the screened hybrid HSE06 each relaxed all the atoms, at a fixed lattice. The learned potential PET-MAD, which knows no charge, relaxed 52 starts near this site and proposed 14 forms. Rough neutral single points, and then the relaxed states' orbitals, suggested which charges could be stable with the Fermi level between about -0.1 and 4.2 eV on HSE06's scale below. No charge past ±4 was tried, nor past ±2 in a cell that differs from the clean one only by an O atom or an added H. r²SCAN relaxed the likeliest forms, and some that were built by rule, with the charge 0, −1 or −2. In each charge that it held, it also relaxed any new form among the lowest two that another learned potential found from those forms and 32 or more distortions. That search had two rounds, whose starts and forms are counted together, repeats included. The second had more and other distortions, and handed up to twice as many forms to r²SCAN. HSE06 relaxed the lowest of them and further starts, with the charge 0, −1 or −2. Each charge's lowest state was then solved again, in every functional, with a free spin and a search for lower electronic states. A charge counts only if it stays at the defect. Its periodic images are removed by this study's own solution of Komsa and Pasquarello's model, with a Gaussian charge and a fitted dipole between layers of calculated permittivity, lined up at the far atoms. As a check, HSE06 relaxed each state again in a cell of twice the area, without that search. A layer's band edges are calculated apart, in the same functional on a k-mesh, and lined up by the potential at its inner atoms. They are the bulk material's, and lack a thin layer's confinement, though a monolayer's are those of the lone sheet. A crystal's have r²SCAN's shift from spin–orbit coupling, which nothing else has, and a glass's lie in the tails of its bands. No energy has vibrations or temperature.", "known_errors": "Against 10 measured levels of dangling bonds at Si and SiC under SiO₂, HSE06 was 0.58 eV off on average (28% of the gap). That failed our check, as it did no better between like cases than predicting no change. On Si its +1/0 levels were on average 0.31 eV too low (28%), and its 0/−1 levels 0.13 eV too high (12%). On SiC those of a C adatom over a second-layer C, which may not be the measured centre, were 2.01 eV too high (62%). Against 46 measured levels of main-group defects in bulk crystals, placed in the middle of such stacks' channels, HSE06 gave a value for 43, and was 0.13 eV off on average (7% of the gap). That missed our marks, but beat predicting no change between like cases. Against 24 measured levels of transition metals placed likewise, HSE06 was 0.18 eV off on average (13% of the gap). That passed our check. Against 9 measured levels in insulators, which are less surely assigned, HSE06 gave a value for 7, and was 0.54 eV off on average (8% of the insulator's calculated gap), mostly too low. That missed our marks, but beat predicting no change between like cases. Against 36 measured valence offsets at insulators, HSE06 was 0.73 eV off on average (36% of their size), mostly too low. That missed our marks, but beat predicting no change between like cases. HSE06's isotropic hyperfine couplings were a median of 22% from 9 measured ones. That missed our marks, but beat predicting no change between like cases. This stack's HSE06 barrier for holes from amorphous InGaZnO₄ into amorphous Al₂O₃, as a mean over its interfaces, is 1.21 eV (127%) under one laboratory's measurement, and has the opposite sign, so which side's band edge is the higher is probably wrong here. A 4×4 k-mesh moved r²SCAN's formation energies of seven defects by up to 0.03 eV (about 1%) in a stack on Si that is 12 Å wide, and a Si vacancy's by 0.18 eV (about 5%) in one of 11 Å. The search for forms had one round unless the method says two, and it can miss a lower one, above all in a glass. After one round, a harder search put some charge over 0.1 eV lower in r²SCAN in 18 of 70 random defects, by 0.55 eV on average (19% of those formation energies) and up to 1.3. After two, a third round did so in 8 of 50 others, by 0.47 eV on average (23% of those formation energies) and up to 1.0. A state with fewer than two unpaired electrons had our DFT code's light search for lower electronic states, and its standard one lowered none of 180 such states. In 139 defects, VASP's r²SCAN levels on the same structures differed by 0.02 eV on average (0.8% of the first layer's HSE06 gap).", "notes": ["A level within about 1 eV of an edge of amorphous InGaZnO₄ may be that of a carrier which the glass traps by itself, beside the defect.", "In HSE06 the valence band of amorphous Al₂O₃ reaches into the gap of amorphous InGaZnO₄, to 0.13 eV, so a level or a Fermi level under that lies in that band.", "At a level outside the gap of amorphous InGaZnO₄, one of the two charges would in time give its carrier to those bands. It stays at the defect here, since this thin cell's gap is wider or its own atoms hold it."], "conventions": "Edges, levels and orbitals count from each functional's own valence edge of amorphous InGaZnO₄, where that layer comes nearest to the defect. A formation energy has the Fermi level there, and exchanges atoms with fcc Cu and α-Ga. A solid element has its r²SCAN structure, a dense k-mesh, and no spin unless it's Cr, Mn, Fe, Co or Ni. A hybrid's energy for a metal is a doubtful zero, as the program often warned there of an unstable state, and its search lowered Co and Ni by 0.1 to 0.3 eV an atom. Atoms keep their numbers in the clean stack. The near atoms' places count from the defect's centre, with z across the layers. Each is at its periodic image nearest that, so a bond may cross the cell's edge. An IAO charge is an atom's charge in our DFT code's intrinsic atomic orbitals. A distortion includes any shift of whole layers against each other, which so small a cell can exaggerate.", "the_site_in_the_clean_stack_in_HSE06": {"atoms": [{"atom": "Ga9", "bonds_angstrom": ["O 1.860", "O 1.880", "O 2.010", "O 2.024", "O 2.110"], "iao_charge": 1.07}]}, "band_edges_eV": {"HSE06": {"amorphous InGaZnO₄": {"valence": 0.0, "conduction": 2.62}, "amorphous Al₂O₃": {"valence": 0.13, "conduction": 5.56}}, "HISS": {"amorphous InGaZnO₄": {"valence": 0.0, "conduction": 3.55}, "amorphous Al₂O₃": {"valence": 0.06, "conduction": 6.57}}, "TASK": {"amorphous InGaZnO₄": {"valence": 0.0, "conduction": 2.47}, "amorphous Al₂O₃": {"valence": 0.02, "conduction": 6.14}}, "r²SCAN": {"amorphous InGaZnO₄": {"valence": 0.0, "conduction": 1.51}, "amorphous Al₂O₃": {"valence": 0.1, "conduction": 4.47}}}, "lowest held charges as the Fermi level rises through the gap of amorphous InGaZnO₄": {"HSE06": ["0", "−1"], "HISS": ["0", "−1"], "TASK": ["0", "−1"], "r²SCAN": ["0", "−1"]}, "charge_transition_levels": [{"charges": "0/−1", "eV": {"HSE06": 1.31, "HISS": 1.56, "TASK": 1.12, "r²SCAN": 1.03}, "against amorphous InGaZnO₄": {"in the gap": ["HSE06", "HISS", "TASK", "r²SCAN"]}, "in_HSE06": {"both_charges_can_be_the_lowest": true, "mass_weighted_distortion_angstrom_root_u": 7.7, "note": "The two charges differ in their bonds, so the distortion and any relaxation energy include that rebonding, which may have a barrier.", "from the edges of amorphous InGaZnO₄, eV": {"over_valence": 1.31, "under_conduction": 1.32}, "from the edges of amorphous Al₂O₃, eV": {"over_valence": 1.18, "under_conduction": 4.26}, "at the fixed atoms of charge 0": {"vertical_level_eV": 2.57, "relaxation_energy_eV": 1.27}, "at the fixed atoms of charge −1": {"vertical_level_eV": 0.22}, "eV in a cell of twice the area": 1.36}}, {"charges": "−1/−2", "eV": {"HSE06": 3.16, "HISS": 3.67, "TASK": 2.56, "r²SCAN": 2.22}, "against amorphous InGaZnO₄": {"over the conduction edge": ["HSE06", "HISS", "TASK", "r²SCAN"]}, "in_HSE06": {"both_charges_can_be_the_lowest": true, "mass_weighted_distortion_angstrom_root_u": 13.4, "note": "The two charges differ in their bonds, so the distortion and any relaxation energy include that rebonding, which may have a barrier.", "from the edges of amorphous InGaZnO₄, eV": {"over_valence": 3.16, "under_conduction": -0.54}, "from the edges of amorphous Al₂O₃, eV": {"over_valence": 3.04, "under_conduction": 2.4}, "at the fixed atoms of charge −2": {"vertical_level_eV": 0.98, "relaxation_energy_eV": 2.18}, "eV in a cell of twice the area": 3.2}}], "U = E(q+1) + E(q−1) − 2E(q), in eV, by q": {"−1": {"HSE06": 1.86, "HISS": 2.12, "TASK": 1.44, "r²SCAN": 1.19}}, "charge_states": [{"charge": "0", "formation_energy_eV": {"HSE06": 3.79, "HISS": 4.12, "r²SCAN": 3.49}, "in_HSE06": {"net_spin_moment_mu_B": 0, "atoms": [{"atom": "Cu271", "bonds_angstrom": {"O128": 1.776, "O93": 1.812, "O92": 1.987, "O89": 2.001}, "bond_angles_degrees": [85.1, 89.4, 90.4, 96.4, 163.6, 175.2], "iao_charge": 1.42}], "new_bonds_angstrom": {"O89–Cu271": 2.0, "O92–Cu271": 1.99, "O93–Cu271": 1.81, "O128–Cu271": 1.78}, "largest_move_of_a_host_atom_angstrom": {"within 5 Å": 0.24, "beyond": 0.07}, "localised_orbitals": [{"eV": 2.46, "spin": "both", "filling": 0.0, "share_on_the_near_atoms": 0.91, "largest_shares": {"Cu271": 0.43, "O128": 0.16, "O93": 0.15, "O92": 0.07}}], "included_correction_for_periodic_images_eV": 0.0, "near_atoms_angstrom": {"Cu271": [0.0, 0.0, 0.0], "O128": [0.94, -0.98, 1.14], "O93": [0.7, 1.52, 0.7], "O92": [-0.64, -1.67, -0.87], "O89": [-1.5, 0.89, -0.99], "O97": [1.22, -0.2, -2.12], "O96": [-2.45, -0.49, 0.72], "Al143": [-2.46, -1.02, -1.08], "Al187": [0.56, -1.91, -2.23], "Ga5": [-2.51, 1.59, 0.61], "Zn51": [2.86, -0.81, 1.09], "Zn45": [0.69, -0.85, 3.08], "Zn48": [0.21, 2.09, 2.55], "Al170": [2.92, 0.24, -1.84], "Al160": [-1.57, 2.03, -2.38], "O121": [-1.84, 1.85, 2.42], "Ga19": [-2.38, -1.61, 2.11]}}, "change of HSE06's formation energy in a cell of twice the area, eV": 0.0, "higher_forms_without_the_electronic_search": {"r²SCAN": [{"eV_higher": 1.53, "net_spin_moment_mu_B": 0, "new_bonds_angstrom": {"O92–Cu271": 1.82, "O93–O128": 1.5, "O128–Cu271": 1.8, "Al170–O222": 2.22}, "broken_bonds_angstrom": {"Ga17–O131": 2.7, "Al165–O222": 2.7}}, {"eV_higher": 1.61, "net_spin_moment_mu_B": 0, "new_bonds_angstrom": {"O89–Cu271": 1.86, "O93–O128": 1.51, "O93–Cu271": 1.85}, "broken_bonds_angstrom": {"Ga17–O131": 2.65, "Al165–O222": 2.52}}, {"eV_higher": 1.72, "net_spin_moment_mu_B": 0, "new_bonds_angstrom": {"Zn48–O67": 2.02, "O89–Cu271": 1.94, "O92–Cu271": 2.23, "O93–O128": 1.5, "O97–Cu271": 2.39, "O128–Cu271": 1.9, "Al170–O222": 2.18}, "broken_bonds_angstrom": {"Ga17–O131": 2.78, "Al165–O222": 2.73}}]}}, {"charge": "−1", "formation_energy_eV": {"HSE06": 5.1, "HISS": 5.68, "r²SCAN": 4.52}, "in_HSE06": {"net_spin_moment_mu_B": 1, "atoms": [{"atom": "Cu271", "bonds_angstrom": {"O93": 1.878, "O128": 1.909, "O92": 2.003, "O97": 2.334}, "bond_angles_degrees": [74.9, 93.8, 96.4, 101.3, 116.8, 169.8], "iao_charge": 1.3}, {"atom": "O82", "bonds_angstrom": {"Al172": 1.883, "Al153": 1.962, "Al171": 2.011, "Al176": 2.157}, "bond_angles_degrees": [85.8, 91.3, 92.2, 92.9, 95.1, 176.4], "iao_charge": -0.87, "iao_charge_in_the_clean_stack": -0.87}, {"atom": "Al149", "bonds_angstrom": {"O105": 1.733, "O204": 1.753, "O130": 1.772, "O134": 1.784}, "bond_angles_degrees": [90.2, 98.9, 108.8, 115.7, 117.6, 123.3], "iao_charge": 1.3, "iao_charge_in_the_clean_stack": 1.29}, {"atom": "Al151", "bonds_angstrom": {"O217": 1.796, "O236": 1.802, "O139": 1.881, "O125": 1.929, "O73": 1.978}, "iao_charge": 1.31, "iao_charge_in_the_clean_stack": 1.32}, {"atom": "O233", "bonds_angstrom": {"Al147": 1.76, "Al141": 1.849, "Al150": 1.856}, "bond_angles_degrees": [103.8, 109.2, 131.8], "iao_charge": -0.88, "iao_charge_in_the_clean_stack": -0.84}], "new_bonds_angstrom": {"O73–Al151": 1.98, "O82–Al176": 2.16, "O92–Cu271": 2.0, "O93–Cu271": 1.88, "O97–Cu271": 2.33, "O128–Cu271": 1.91, "O139–Al141": 2.06}, "broken_bonds_angstrom": {"O82–Al149": 2.6, "Al151–O233": 2.54}, "largest_move_of_a_host_atom_angstrom": {"within 5 Å": 0.42, "beyond": 0.67}, "hirshfeld_spins": {"Cu271": 0.73}, "hyperfine_couplings_MHz": [{"atom": "Cu271", "isotope": "Cu-63", "isotropic": -290.3, "principal_values": [-810.4, -161.5, 101.0]}, {"atom": "O128", "isotope": "O-17", "isotropic": -48.0, "principal_values": [-86.3, -29.1, -28.7]}, {"atom": "O93", "isotope": "O-17", "isotropic": -35.0, "principal_values": [-62.3, -21.5, -21.2]}, {"atom": "O92", "isotope": "O-17", "isotropic": -27.1, "principal_values": [-44.9, -18.4, -18.0]}], "localised_orbitals": [{"eV": 4.28, "spin": "down", "filling": 0.0, "share_on_the_near_atoms": 0.43, "largest_shares": {"Cu271": 0.29}}, {"eV": 4.39, "spin": "down", "filling": 0.0, "share_on_the_near_atoms": 0.47, "largest_shares": {"Cu271": 0.32}}], "included_correction_for_periodic_images_eV": 0.02, "near_atoms_angstrom": {"Cu271": [0.23, -0.19, 0.06], "O93": [0.88, 1.43, 0.74], "O92": [-0.64, -1.72, -0.89], "O128": [1.05, -1.31, 1.37], "O97": [1.18, -0.21, -2.07], "O89": [-1.85, 0.96, -1.19], "O96": [-2.35, -0.43, 0.71], "Al143": [-2.44, -0.94, -1.1], "Al187": [0.52, -1.94, -2.26], "Ga5": [-2.53, 1.6, 0.51], "Zn51": [2.88, -0.83, 1.18], "Zn48": [0.24, 2.06, 2.47], "Zn45": [0.69, -0.84, 3.17], "Al170": [2.89, 0.23, -1.8], "Ga19": [-2.37, -1.56, 2.09], "O121": [-1.83, 1.94, 2.33], "Al160": [-1.72, 2.12, -2.53], "O73": [-3.11, 3.05, -3.1], "O217": [-2.16, 2.6, -5.76], "Al151": [-3.22, 3.79, -4.93], "O236": [-1.94, 5.04, -4.64], "O139": [-4.59, 4.8, -4.12], "Al141": [-4.49, -4.41, -5.13], "Al150": [-1.84, -4.8, -6.29], "O125": [-4.63, 3.03, -6.0], "Al176": [3.96, 0.62, -7.58], "O233": [-3.62, -5.27, -6.52], "Al171": [1.68, -0.14, -9.42], "O82": [3.54, 0.57, -9.7], "Al147": [-3.98, -5.38, -8.24], "Al172": [4.24, -1.16, -9.96], "Al153": [5.32, 1.36, -9.92], "O134": [1.32, 0.15, -11.26], "O130": [2.77, 0.01, 11.71], "O204": [3.89, -1.06, -11.74], "Al149": [2.84, 0.28, -12.18], "O105": [3.42, 1.89, -12.45]}}, "change of HSE06's formation energy in a cell of twice the area, eV": 0.05, "higher_forms_without_the_electronic_search": {"r²SCAN": [{"eV_higher": 0.51, "net_spin_moment_mu_B": 1, "new_bonds_angstrom": {"Ga19–O128": 1.98, "Zn48–O128": 2.21, "Zn51–O93": 2.16, "O73–Al151": 1.99, "O82–Al176": 2.16, "O92–Cu271": 1.95, "O93–Cu271": 1.93, "O97–Cu271": 2.08, "O128–Cu271": 1.92, "O139–Al141": 2.04, "Al170–O222": 2.1}, "broken_bonds_angstrom": {"Zn48–O76": 2.93, "Zn51–O128": 2.61, "O82–Al149": 2.6, "Al151–O233": 2.52, "Al165–O222": 2.62}}, {"eV_higher": 0.75, "net_spin_moment_mu_B": 1, "new_bonds_angstrom": {"Ga5–O93": 2.07, "O73–Al151": 2.0, "O82–Al176": 2.17, "O89–Cu271": 2.31, "O92–Cu271": 2.03, "O93–Cu271": 1.88, "O128–Cu271": 1.89, "O139–Al141": 2.06}, "broken_bonds_angstrom": {"In26–O93": 3.18, "O82–Al149": 2.6, "Al151–O233": 2.52, "Al165–O222": 2.62}}, {"eV_higher": 0.85, "net_spin_moment_mu_B": 1, "new_bonds_angstrom": {"Ga15–O128": 1.91, "Zn49–O88": 2.06, "Zn51–O93": 2.16, "O73–Al151": 2.03, "O82–Al176": 2.19, "O89–Cu271": 1.92, "O93–Cu271": 1.83, "O97–Cu271": 1.99, "O139–Al141": 2.07}, "broken_bonds_angstrom": {"Zn51–O88": 2.63, "O82–Al149": 2.57, "Al151–O233": 2.44}}]}}, {"charge": "−2", "formation_energy_eV": {"HSE06": 8.26, "HISS": 9.35, "r²SCAN": 6.74}, "in_HSE06": {"net_spin_moment_mu_B": 0, "atoms": [{"atom": "Cu271", "bonds_angstrom": {"O93": 1.839, "O89": 1.91}, "bond_angles_degrees": [164.7], "iao_charge": 0.78}, {"atom": "Ga15", "bonds_angstrom": {"O88": 1.83, "O77": 1.861, "O128": 1.879, "O100": 1.903}, "bond_angles_degrees": [92.8, 92.8, 93.3, 112.0, 122.6, 124.6], "iao_charge": 0.97, "iao_charge_in_the_clean_stack": 0.98}, {"atom": "O63", "bonds_angstrom": {"Ga20": 1.856, "Zn52": 1.936, "Zn49": 1.97}, "bond_angles_degrees": [104.9, 107.6, 118.6], "iao_charge": -1.06, "iao_charge_in_the_clean_stack": -1.0}, {"atom": "Zn51", "bonds_angstrom": {"O128": 1.854, "O198": 1.991, "O252": 1.994, "O93": 2.056}, "bond_angles_degrees": [88.5, 99.7, 101.2, 111.6, 118.0, 136.5], "iao_charge": 1.51, "iao_charge_in_the_clean_stack": 1.52}, {"atom": "O88", "bonds_angstrom": {"Ga15": 1.83, "Al155": 1.863, "Zn49": 2.052}, "bond_angles_degrees": [96.2, 100.2, 121.7], "iao_charge": -0.96, "iao_charge_in_the_clean_stack": -0.97}, {"atom": "O82", "bonds_angstrom": {"Al172": 1.884, "Al153": 1.959, "Al171": 2.007, "Al176": 2.176}, "bond_angles_degrees": [85.6, 91.2, 92.1, 92.7, 94.9, 176.3], "iao_charge": -0.87, "iao_charge_in_the_clean_stack": -0.87}, {"atom": "Al149", "bonds_angstrom": {"O105": 1.733, "O204": 1.754, "O130": 1.768, "O134": 1.784}, "bond_angles_degrees": [90.1, 98.8, 108.9, 115.8, 117.6, 123.3], "iao_charge": 1.3, "iao_charge_in_the_clean_stack": 1.29}, {"atom": "Al151", "bonds_angstrom": {"O236": 1.797, "O217": 1.801, "O139": 1.875, "O125": 1.919, "O73": 1.982}, "iao_charge": 1.31, "iao_charge_in_the_clean_stack": 1.32}], "new_bonds_angstrom": {"Ga15–O128": 1.88, "Zn49–O88": 2.05, "Zn51–O93": 2.06, "O73–Al151": 1.98, "O82–Al176": 2.18, "O89–Cu271": 1.91, "O93–Cu271": 1.84, "O139–Al141": 2.04}, "broken_bonds_angstrom": {"Ga15–O63": 2.33, "Zn51–O88": 2.75, "O82–Al149": 2.58, "Al151–O233": 2.51, "Al165–O222": 2.53}, "largest_move_of_a_host_atom_angstrom": {"within 5 Å": 0.78, "beyond": 0.48}, "localised_orbitals": [{"eV": 0.43, "spin": "both", "filling": 1.0, "share_on_the_near_atoms": 0.69, "largest_shares": {"Cu271": 0.49, "O92": 0.11}}, {"eV": 0.77, "spin": "both", "filling": 1.0, "share_on_the_near_atoms": 0.89, "largest_shares": {"Cu271": 0.66, "O93": 0.15}}, {"eV": 0.92, "spin": "both", "filling": 1.0, "share_on_the_near_atoms": 0.87, "largest_shares": {"Cu271": 0.59, "O93": 0.17}}, {"eV": 1.49, "spin": "both", "filling": 1.0, "share_on_the_near_atoms": 0.94, "largest_shares": {"Cu271": 0.71}}], "included_correction_for_periodic_images_eV": 0.24, "near_atoms_angstrom": {"Cu271": [-0.13, 1.02, -0.32], "O93": [1.21, 1.31, 0.9], "O92": [-0.71, -1.83, -0.96], "O89": [-1.8, 0.98, -1.25], "O97": [1.16, -0.15, -2.17], "O96": [-2.38, -0.4, 0.68], "O128": [1.16, -1.59, 1.63], "Zn51": [2.4, -0.37, 0.98], "Al143": [-2.41, -1.0, -1.1], "Al187": [0.54, -1.87, -2.18], "Ga5": [-2.56, 1.59, 0.55], "Zn48": [0.3, 2.11, 2.51], "Al170": [2.84, 0.4, -1.81], "Zn45": [0.64, -0.81, 3.26], "O252": [3.23, -1.0, -0.72], "Ga19": [-2.38, -1.53, 2.06], "O121": [-1.8, 1.96, 2.36], "Al160": [-1.68, 2.14, -2.59], "O198": [3.85, 0.76, 1.73], "Al155": [3.25, -2.85, -0.58], "Ga15": [2.08, -3.03, 2.42], "O88": [3.49, -2.87, 1.26], "O77": [0.67, -4.21, 2.13], "O100": [2.02, -2.26, 4.16], "O73": [-3.1, 3.04, -3.14], "Ga20": [2.57, 4.35, 3.48], "Zn49": [4.25, -4.78, 1.36], "O63": [3.22, -4.97, 3.03], "O217": [-2.18, 2.57, -5.79], "Al151": [-3.22, 3.79, -4.97], "O236": [-1.92, 5.0, -4.68], "Zn52": [4.39, -4.48, 4.49], "O139": [-4.57, 4.8, -4.14], "O125": [-4.63, 3.02, -6.03], "Al176": [3.96, 0.62, -7.57], "Al171": [1.68, -0.14, -9.42], "O82": [3.54, 0.56, -9.71], "Al172": [4.23, -1.17, -9.96], "Al153": [5.31, 1.35, -9.92], "O134": [1.31, 0.14, -11.26], "O130": [2.77, -0.01, 11.72], "O204": [3.88, -1.07, -11.74], "Al149": [2.84, 0.27, -12.18], "O105": [3.42, 1.88, -12.45]}}, "change of HSE06's formation energy in a cell of twice the area, eV": 0.09, "higher_forms_without_the_electronic_search": {"r²SCAN": [{"eV_higher": 0.08, "net_spin_moment_mu_B": 0, "new_bonds_angstrom": {"Ga15–O128": 1.89, "Zn49–O88": 2.07, "Zn51–O93": 2.06, "O89–Cu271": 1.88, "O93–Cu271": 1.82, "O139–Al141": 2.1}, "broken_bonds_angstrom": {"Ga15–O63": 2.31, "Zn51–O88": 2.73, "Al165–O222": 2.6}}, {"eV_higher": 0.15, "net_spin_moment_mu_B": 0, "new_bonds_angstrom": {"Ga15–O128": 1.93, "Zn49–O88": 2.1, "Zn51–O93": 2.2, "O73–Al151": 1.97, "O82–Al176": 2.18, "O92–Cu271": 2.01, "O93–Cu271": 1.92, "O128–Cu271": 2.28, "O139–Al141": 2.05}, "broken_bonds_angstrom": {"Zn51–O88": 2.59, "O82–Al149": 2.59, "Al151–O233": 2.52, "Al165–O222": 2.5}}]}}], "agreement_of_the_functionals": {"formation_energies_of_one_sign": "3 of 3"}, "run_times": ["r²SCAN relaxation in our DFT code, 9 runs (270 atoms): 71 to 505 s each on 16 vCPUs (AMD EPYC, Intel Xeon).", "search of the defect's forms with the learned potential PET-MAD, 2 runs (270 atoms): 193 to 269 s each on 16 vCPUs (AMD EPYC).", "r²SCAN single point with a search for lower states in our DFT code (270 atoms): 135 s on 16 vCPUs (AMD EPYC).", "r²SCAN rough single points on the proposed forms in our DFT code, 4 runs (270 atoms): 132 to 163 s each on 16 vCPUs (AMD EPYC, AMD EPYC 9755, Intel Xeon 6975P-C).", "relaxations with a learned potential, and not DFT, 6 runs (270 atoms): 6 to 18 s each on one shared H100.", "r²SCAN relaxation in our DFT code, 13 runs (270 atoms): 13 to 39 s each on one H100.", "r²SCAN single point with a search for lower states in our DFT code, 3 runs (270 atoms): 18 to 23 s each on one H100.", "HSE06 relaxation in our DFT code (270 atoms): 19 s on one H200.", "HSE06 single point with a search for lower states in our DFT code (270 atoms): 35 s on one H200.", "HSE06 relaxation in our DFT code, 6 runs (270 to 540 atoms): 18 to 97 s each on one H100.", "HSE06 single point with a search for lower states in our DFT code, 6 runs (270 atoms): 40 to 210 s each on one H100.", "HISS single point with a search for lower states in our DFT code, 4 runs (270 atoms): 63 to 158 s each on one H100.", "TASK single point with a search for lower states in our DFT code, 3 runs (270 atoms): 19 to 29 s each on one H100.", "TASK single point with a search for lower states in our DFT code (270 atoms): 129 s on 16 vCPUs (AMD EPYC).", "HSE06 relaxation in our DFT code (540 atoms): 555 s on 60 vCPUs (Intel Xeon)."]}